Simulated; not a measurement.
{"formula": "MgRh2O4", "space_group": "Fd-3m", "property": "band gap under pressure", "method": {"name": "r²SCAN, from cells of slightly less and more volume with the shape and atoms relaxed, at 0 K", "program": "dft", "known_error": "In our tests of r²SCAN on nine mostly stiff crystals without moments, the gap's dE/d ln V was on average 1.0 eV from the measured one and its dE/dP 7 meV per GPa, though a soft crystal's error per GPa can be many times that."}, "notes": ["The remaining notes are on the crystal's structure and ground state.", "In our tests on compounds of Rh, Ir, Pd, Pt or Au with oxygen or a halogen, the gap in r²SCAN was typically 30 to 50% narrower than HSE06's, which may itself be too wide."], "values": {"gap_slope_with_pressure_meV_per_GPa": 8.4, "gap_slope_with_log_volume_eV": -1.59, "least_direct_gap_slope_with_log_volume_eV": -1.59, "hydrostatic_bulk_modulus_GPa": 188}, "structure": {"origin_choice": 2, "cell": {"a": 8.548}, "sites": [["Mg", "8a", 0.125, 0.125, 0.125], ["Rh", "16d", 0.5, 0.5, 0.5], ["O", "32e", 0.26, 0.26, 0.26]], "relaxed_in": "r²SCAN", "starting_structure": "a measured one from the Crystallography Open Database"}, "ground_state": {"method": "r²SCAN", "program": "dft", "energy_above_hull_meV_per_atom": 0, "band_gap_eV": 1.59, "magnetic_order": "none"}, "notes_on_the_results": {"notes": ["With 2% less and more volume (steps of 0.02 in ln V), and the shape and atoms relaxed, the pressure changes by +3.94 and −3.59 GPa, which is a bulk modulus of 188 GPa.", "The r²SCAN gap changes by +32 meV when squeezed and by −31 meV when stretched, so dE/d ln V is −1.59 eV and dE/dP is 8.4 meV per GPa.", "The gap stays direct, so the least direct gap has nearly the same slope."]}, "run_times": {"this_property": ["r²SCAN relaxation in a fixed cell, 3 runs (14 atoms, 6×6×6 k-mesh): from 7 s (1 step) to 17 s (3 steps) on 4 vCPUs (AMD EPYC), summing to 36 s.", "r²SCAN single point with band energies, 3 runs (14 atoms, 4×4×4 k-mesh, bands at 22 k-points): 5 s each on 4 vCPUs (AMD EPYC), summing to 15 s.", "Together these used 3.4 vCPU-minutes."]}}